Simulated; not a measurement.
{"formula": "RhZn2", "space_group": "I4_1/amd", "property": "optical response and colour of a metal", "method": {"name": "r²SCAN", "program": "dft", "known_error": "In our tests on 21 metals, its reflectance near 633 nm missed the measured one by 4 percentage points in the median, but by 19 to 28 in copper, TiN and AuAl₂, and in an earlier test by 38 in VN."}, "notes": ["The spectrum is that of independent particles, without local fields or spin–orbit coupling. The free electrons' damping isn't calculated, but taken as 0.1 eV. The transitions between bands are smeared by 0.1 eV, and their lifetimes, which would smooth peaks and dips, are left out.", "A reflectance is a flat surface's at normal incidence, and the colour is that of its mirror reflection in daylight. They and ε are means over polarisations. The film is free-standing and has that mean ε, and the sunlight is AM1.5G. The sphere is far smaller than the wavelength, and a value for a range is a mean over photon energy.", "The lowest plasmon is taken as the first energy at which ε₁ rises through zero with an ε₂ under 2, or under 5 if that zero is sharp. The strongest peak of energy loss can lie far higher. Over 8 eV ε₁ often grazes zero, so the plasmon can be many eV wide, and another zero could have counted. Its energy hasn't been tested against measurement."], "caution": "The crystal's structure or ground state is in some doubt; see the notes after the results.", "structure": {"origin_choice": 2, "cell": {"a": 3.728, "c": 23.409}, "sites": [["Rh", "8e", 0, 0.25, 0.2994], ["Zn", "8e", 0, 0.25, 0.1259], ["Zn", "8e", 0, 0.25, 0.7866]], "relaxed_in": "r²SCAN", "starting_structure": "a calculated one from the Alexandria database"}, "values": {"unscreened_plasma_energy_of_free_electrons_eV": 4.34, "least_unscreened_plasma_energy_over_polarisations_eV": 2.97, "polarisation_of_plasmon_and_onset": "across c", "lowest_plasmon_eV": 15.21, "interband_onset_eV": null, "reflectance_percent": {"450 nm": 46, "550 nm": 46, "633 nm": 54, "650 nm": 56}, "permittivity_at_633_nm": {"ε1": -3.7, "ε2": 14}, "interband_ε2": {"0.5 eV": 72, "0.75 eV": 35, "1 eV": 22, "1.25 eV": 18, "1.5 eV": 21, "2 eV": 13, "3 eV": 9.8, "5 eV": 9.8}, "plasmonic_quality_−ε1/ε2_at_633_nm": 0.26, "colour_CIELAB": {"L*": 74, "a*": 5, "b*": 2, "C*": 5}, "sunlight_absorbed_by_an_opaque_piece_percent": 43, "daylight_through_a_10_nm_film_percent": 34, "width_of_hyperbolic_range_eV": 0.0, "absorption_of_a_small_sphere_in_water_um2_per_um3": {"400 to 700 nm": 20, "700 to 1350 nm": 6.3}, "mean_interband_ε2_from_800_to_2500_nm": 29}, "ground_state": {"method": "r²SCAN", "program": "dft", "energy_above_hull_meV_per_atom": 27, "magnetic_order": "none"}, "notes_on_the_results": {"notes": ["The free electrons' plasma energy is 4.34 eV (4.9 across c and 3.0 along c). The plasmon is given for light polarised across c, where the crystal conducts best. That polarisation's ε₁ first rises through zero at 2.42 eV, but with an ε₂ of 11 that is too damped to count as a plasmon. The lowest zero that is sharp, or has little loss, is the plasmon at 15.21 eV.", "Up to 8 eV, the mean ε₂ of the transitions between bands has a local peak of 13 at 4.2 eV. For light polarised across c, the ε₂ of the transitions between bands is already over 1 at 0.3 eV, the lowest energy that is looked at, so no onset is given. A clear window, in which it stays under 1 just above the plasmon, is looked for only where the plasmon lies under 5 eV.", "Between 0.5 and 5 eV, a small sphere of it in water absorbs with its most prominent peak at 3.16 eV, where its cross-section for each volume is 31 μm² per μm³ and ε is −0.51 + 9.8i for the polarisation that absorbs most. By 5 eV that cross-section has risen further, to 53. The sphere's plasmon needs ε₁ near −3.5 and a small ε₂.", "From 1.02 eV to 1.69 eV, ε₁ is negative for one polarisation and positive for another, and that is the widest of several such stretches. But to count as hyperbolic it has to be larger in size than ε₂ in both, and no such range is 0.05 eV wide. Within that stretch it comes nearest at 1.28 eV, where ε is −10 + 18i across c and 11 + 21i along c.", "The remaining notes are on the crystal's structure and ground state.", "The crystal lies 27 meV per atom above another structure of this formula, one from Alexandria in space group Cmcm."]}, "run_times": {"this_property": ["r²SCAN single point with independent-particle optics (12 atoms, 400 k-points, 100-point k-mesh for the optics, 157 bands, k·p interpolation between the k-points): 2.0 min on 4 vCPUs (Intel Xeon)."]}}